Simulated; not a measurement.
{"material": "amorphous SiO₂/largely crystalline HfO₂ with an oxide layer of 75% Lu and 25% Ho", "family": "dipole layers between amorphous silica and largely crystalline hafnia", "design": {"dopant": "Ho", "codopant": "Lu", "share": 75}, "added_cations_1e14_per_cm2": {"Ho": 1.81, "Lu": 5.44}, "method": "Learned potentials made this structure. NEP89 quenched the two films, and PET-MAD relaxed them, and then, with every mass set to 25 u, melted the middle of the stack at 5000 K, held it at 3200 K for 4.5 ps, cooled it to 1400 K in 9 ps and then to 100 K, and relaxed it. r²SCAN in our DFT code at 500 eV (PAW, Γ point, dipole correction) then relaxed it for up to 12 steps, towards 0.12 eV/Å. Atoms tagged 0 stayed where the potentials put them, and those tagged 2 moved as one body. The undoped stacks' and crystalline oxides' values were calculated beforehand in our DFT code, with the same PAW files. A threshold shift is the vacuum step of a blank, which is the same stack with a layer of HfO₂, less this stack's. The learned potential is poor for open 4f shells, so it melted Y in place of Ho, and only the DFT relaxation tells the two apart. There Ho is trivalent, with its 4f electrons held in the core, so their levels are left out of the gap.", "check_against_measurements": "This method missed its check: for six elements, differences between mean shifts were 0.32 V off, where 0.25 was allowed and predicting no change gives 0.44. That supports a large change's direction, and not its size. The other quantities are unchecked. No measured shift was compared for Ho. No measured shift was compared for Lu.", "limits": "There is no silicon channel, gate metal or fixed charge, and the layer was put at the interface by hand. The potentials have no explicit long-range electrostatics. PET-MAD's energies favour large dipoles more than r²SCAN's do, so it probably exaggerates differences between layers. The slab's free faces can set its gap. The melt's height is fixed by an assumed volume for each oxide, which the added thickness mostly repeats.", "note": "This is one small glass. Its step scatters from glass to glass by 0.6 to 1.2 V, depending on the layer, so only the mean of many is a prediction. A state's shares are as our DFT code divides it among the atoms, and another division would give other shares.", "caution": "Some of these results are doubtful; see the notes after them.", "zero_of_the_shifts": "The blank only adds HfO₂ to HfO₂, which should shift nothing, yet its vacuum step lies 0.26 ± 0.05 V from that of the stack with no layer, for an unknown cause. So the zero of these shifts is unsure by about that much, and those from the blank were mostly more negative than the measured ones. This layer's mean shift is negative from the blank and positive from the stack with no layer, so the calculation doesn't show which way it moves a threshold.", "threshold_shift_of_all_cells_V": {"mean": -0.136, "standard_error": 0.077, "cells": 128, "mean_from_the_stack_with_no_layer": 0.129}, "r2SCAN": {"vacuum_step_hafnia_less_silica_eV": -1.217, "slab_gap_eV": 4.482, "highest_filled_state_shares": {"O": 0.93, "Si": 0.03, "Hf": 0.02, "Lu": 0.02, "Ho": 0.01}, "lowest_empty_state_shares": {"O": 0.4, "Si": 0.0, "Hf": 0.6, "Lu": 0.0, "Ho": 0.0}, "threshold_shift_V": -0.612, "largest_force_left_eV_per_angstrom": 0.526, "dopants": {"Ho": {"effective_coordination_number": 5.36, "oxygen_bond_angstrom": 2.243, "share_of_its_oxygens_on_Si": 0.83, "share_of_its_oxygens_on_Hf": 0.08}, "Lu": {"effective_coordination_number": 4.85, "oxygen_bond_angstrom": 2.186, "share_of_its_oxygens_on_Si": 0.67, "share_of_its_oxygens_on_Hf": 0.41}}, "Si_O_Si_bridges": 37, "oxygens_on_one_Si": 22, "O_O_bonds": 0}, "structure_from_the_learned_potentials": {"cell_angstrom": [10.5, 10.5, 29.0], "elements": "O O Si O O Si O O O O Si Si O Si O O Si Si Si O Si O O O Si Si O O O O Si Si O O O O Si O O O O O Si O Si Si O Si O O O O Si O O O O O O O O Si O Si Si Si O O Si O O O O O Hf O O O O O O Hf Hf Hf Hf O Hf Hf O O O O O O O Hf O Hf O O O O O O Hf O Hf Hf O O Hf O Hf O O O O O Hf Hf Hf O O Hf O O O Hf O O O Hf Hf O O Hf O O O O Hf Hf O O O O Lu O Lu O Ho O O O Ho O O Lu O Lu Lu Lu O O", "tags": "10011100110111100111001010010100011010000001010000110001011001111111010121122121211112211111222221211221122211222122111111112222111221221211222211111111111111111111", "positions_angstrom": [[8.841, 8.0, 15.164], [4.109, 6.675, 7.558], [1.584, 4.051, 8.081], [9.241, 9.86, 12.192], [7.257, 5.787, 11.252], [8.489, 6.445, 15.394], [2.352, 7.379, 5.805], [8.678, 5.124, 7.698], [3.008, 1.48, 10.374], [8.761, 3.573, 9.796], [1.629, 8.667, 6.526], [7.27, 6.114, 12.862], [8.623, 5.802, 13.789], [1.851, 8.684, 9.783], [6.336, 10.099, 12.327], [1.655, 8.47, 8.152], [7.398, 9.168, 8.614], [0.668, 0.868, 14.337], [6.76, 0.279, 10.943], [3.751, 4.359, 13.381], [3.836, 0.393, 6.383], [2.869, 3.189, 7.613], [3.974, 7.955, 13.473], [0.127, 3.354, 7.917], [3.963, 8.083, 15.099], [7.943, 5.652, 6.334], [7.91, 9.407, 5.514], [0.793, 9.801, 10.388], [6.96, 10.434, 7.694], [1.801, 7.387, 10.7], [5.672, 6.67, 7.978], [6.789, 10.482, 6.073], [5.194, 10.15, 5.833], [3.367, 9.376, 9.984], [4.712, 1.595, 15.759], [5.534, 3.272, 6.74], [10.416, 0.106, 11.482], [0.074, 8.82, 6.038], [6.182, 8.06, 8.674], [6.534, 6.389, 6.647], [7.602, 4.289, 5.462], [2.514, 9.981, 6.131], [3.943, 3.288, 6.384], [5.4, 0.356, 10.098], [9.007, 8.393, 6.24], [6.177, 1.969, 15.039], [3.984, 0.674, 7.989], [2.973, 6.073, 6.552], [8.116, 2.613, 7.365], [3.692, 1.853, 5.629], [10.024, 1.53, 10.656], [1.74, 4.237, 9.699], [9.042, 3.619, 8.213], [3.614, 4.779, 5.73], [7.008, 1.477, 5.429], [4.663, 6.44, 11.06], [8.846, 6.849, 5.687], [1.244, 4.071, 12.552], [9.073, 3.289, 12.459], [8.65, 8.45, 7.838], [5.913, 5.393, 8.946], [3.876, 0.425, 9.588], [7.433, 1.709, 11.072], [8.774, 2.586, 11.079], [5.25, 3.952, 12.937], [5.799, 5.371, 10.579], [6.874, 7.665, 13.016], [5.368, 3.956, 11.288], [7.038, 2.917, 6.199], [7.685, 9.712, 10.083], [1.665, 5.462, 7.303], [5.769, 2.586, 13.582], [0.531, 5.996, 23.565], [9.519, 0.801, 17.9], [3.062, 4.232, 19.374], [8.171, 7.737, 21.556], [5.45, 0.742, 21.751], [1.667, 2.618, 18.925], [8.215, 2.485, 23.51], [6.866, 2.777, 19.129], [0.525, 2.496, 23.57], [3.245, 0.176, 16.063], [2.739, 7.658, 19.378], [10.444, 6.077, 18.021], [5.44, 9.481, 18.371], [0.524, 9.499, 23.571], [6.923, 4.237, 23.138], [7.864, 7.695, 19.43], [1.59, 6.183, 14.201], [4.041, 0.664, 17.951], [4.275, 4.187, 17.712], [6.843, 9.497, 19.838], [8.171, 4.234, 21.552], [8.215, 9.482, 23.516], [5.45, 4.242, 21.748], [1.673, 7.747, 23.142], [0.2, 0.744, 21.754], [2.673, 0.783, 19.427], [2.921, 7.753, 21.555], [4.076, 2.446, 19.862], [1.132, 7.795, 17.438], [8.171, 0.734, 21.558], [5.45, 7.745, 21.75], [9.257, 2.421, 20.009], [5.452, 2.361, 17.74], [0.198, 7.746, 21.755], [4.335, 2.492, 22.037], [6.921, 7.737, 23.14], [6.167, 5.148, 13.518], [9.679, 4.073, 17.962], [1.671, 0.747, 23.145], [8.22, 5.981, 23.511], [9.586, 2.491, 22.039], [6.989, 5.786, 19.166], [5.774, 2.49, 23.565], [2.966, 9.498, 23.515], [4.058, 7.887, 18.02], [1.551, 0.485, 17.396], [8.248, 4.172, 19.472], [0.057, 9.528, 18.214], [0.377, 2.485, 17.296], [1.431, 3.88, 16.348], [9.361, 9.581, 19.872], [8.051, 0.798, 19.387], [2.922, 4.245, 21.552], [2.972, 5.997, 23.506], [2.969, 2.5, 23.513], [9.588, 5.991, 22.038], [10.389, 2.141, 15.067], [7.197, 5.965, 16.131], [1.685, 5.787, 19.004], [9.584, 9.494, 22.042], [6.92, 0.737, 23.142], [1.558, 9.473, 19.539], [5.778, 5.99, 23.562], [4.338, 5.994, 22.033], [9.449, 5.998, 19.857], [0.2, 4.242, 21.754], [6.589, 0.619, 17.916], [4.055, 9.559, 19.943], [1.676, 4.244, 23.14], [4.334, 9.494, 22.04], [5.773, 9.49, 23.568], [2.921, 0.751, 21.558], [4.854, 9.284, 15.801], [7.201, 0.786, 14.845], [1.473, 2.662, 11.026], [2.223, 1.117, 14.709], [2.94, 4.887, 15.276], [9.944, 5.896, 15.967], [7.978, 9.588, 13.893], [4.144, 6.586, 15.735], [2.518, 8.839, 15.382], [4.033, 5.992, 19.919], [2.454, 5.869, 12.06], [9.304, 7.814, 18.03], [6.632, 7.992, 17.854], [5.573, 6.186, 17.482], [0.79, 0.911, 12.658], [5.113, 8.382, 11.863], [0.611, 7.871, 15.232], [10.261, 4.119, 13.999], [0.006, 9.963, 14.776], [6.604, 3.021, 16.227]]}, "structure_after_r2SCAN": {"cell_angstrom": [10.5, 10.5, 29.0], "elements": "O O Si O O Si O O O O Si Si O Si O O Si Si Si O Si O O O Si Si O O O O Si Si O O O O Si O O O O O Si O Si Si O Si O O O O Si O O O O O O O O Si O Si Si Si O O Si O O O O O Hf O O O O O O Hf Hf Hf Hf O Hf Hf O O O O O O O Hf O Hf O O O O O O Hf O Hf Hf O O Hf O Hf O O O O O Hf Hf Hf O O Hf O O O Hf O O O Hf Hf O O Hf O O O O Hf Hf O O O O Lu O Lu O Ho O O O Ho O O Lu O Lu Lu Lu O O", "tags": "10011100110111100111001010010100011010000001010000110001011001111111010121122121211112211111222221211221122211222122111111112222111221221211222211111111111111111111", "positions_angstrom": [[9.275, 8.135, 14.705], [4.109, 6.675, 7.558], [1.584, 4.051, 8.081], [9.263, 9.776, 12.272], [7.454, 5.752, 11.031], [8.905, 6.599, 14.996], [2.352, 7.379, 5.805], [8.678, 5.124, 7.698], [2.967, 1.465, 10.374], [8.823, 3.496, 9.792], [1.629, 8.667, 6.526], [7.488, 6.16, 12.614], [8.923, 5.916, 13.408], [1.943, 8.642, 9.787], [6.254, 10.146, 12.27], [1.655, 8.47, 8.152], [7.398, 9.168, 8.614], [1.065, 0.992, 14.444], [6.75, 0.358, 10.936], [4.078, 4.257, 13.382], [3.836, 0.393, 6.383], [2.869, 3.189, 7.613], [4.051, 7.848, 12.992], [0.127, 3.354, 7.917], [4.366, 8.11, 14.569], [7.943, 5.652, 6.334], [7.91, 9.407, 5.514], [0.886, 9.658, 10.543], [6.96, 10.434, 7.694], [2.05, 7.305, 10.629], [5.672, 6.67, 7.978], [6.789, 10.482, 6.073], [5.194, 10.15, 5.833], [3.462, 9.389, 9.941], [5.31, 1.604, 15.433], [5.534, 3.272, 6.74], [10.469, 0.004, 11.592], [0.074, 8.82, 6.038], [6.182, 8.06, 8.674], [6.534, 6.389, 6.647], [7.602, 4.289, 5.462], [2.514, 9.981, 6.131], [3.943, 3.288, 6.384], [5.426, 0.547, 10.066], [9.007, 8.393, 6.24], [6.764, 2.08, 14.777], [3.984, 0.674, 7.989], [2.973, 6.073, 6.552], [8.116, 2.613, 7.365], [3.692, 1.853, 5.629], [10.103, 1.366, 10.651], [1.746, 4.209, 9.688], [9.042, 3.619, 8.213], [3.614, 4.779, 5.73], [7.008, 1.477, 5.429], [4.834, 6.35, 11.024], [8.846, 6.849, 5.687], [1.577, 4.119, 12.55], [9.453, 3.222, 12.337], [8.65, 8.45, 7.838], [5.913, 5.393, 8.946], [3.894, 0.476, 9.584], [7.551, 1.699, 11.1], [8.924, 2.489, 11.045], [5.55, 3.928, 12.828], [5.957, 5.303, 10.526], [6.96, 7.67, 12.704], [5.557, 3.878, 11.18], [7.038, 2.917, 6.199], [7.602, 9.687, 10.106], [1.665, 5.462, 7.303], [6.267, 2.596, 13.325], [1.127, 6.132, 23.033], [10.01, 0.93, 17.435], [3.445, 4.4, 18.824], [8.767, 7.873, 21.024], [6.047, 0.878, 21.22], [2.108, 2.681, 18.873], [8.812, 2.621, 22.979], [7.37, 2.836, 18.794], [1.122, 2.632, 23.038], [3.808, 0.249, 15.624], [3.248, 7.814, 18.869], [11.074, 6.074, 17.584], [6.025, 9.627, 18.034], [1.12, 9.635, 23.04], [7.52, 4.373, 22.606], [8.51, 7.854, 18.891], [2.064, 6.227, 14.129], [4.597, 0.698, 17.521], [4.689, 4.318, 17.148], [7.433, 9.626, 19.44], [8.768, 4.37, 21.021], [8.812, 9.618, 22.985], [6.047, 4.378, 21.216], [2.269, 7.883, 22.61], [0.797, 0.88, 21.222], [3.197, 0.882, 18.962], [3.517, 7.889, 21.024], [4.651, 2.627, 19.281], [1.78, 7.776, 17.036], [8.767, 0.87, 21.026], [6.047, 7.881, 21.218], [9.924, 2.588, 19.376], [5.907, 2.465, 17.426], [0.795, 7.882, 21.224], [4.932, 2.628, 21.505], [7.518, 7.873, 22.609], [6.461, 5.162, 13.332], [9.91, 4.272, 17.448], [2.267, 0.883, 22.614], [8.817, 6.117, 22.979], [10.183, 2.627, 21.508], [7.475, 5.979, 18.72], [6.371, 2.626, 23.033], [3.563, 9.634, 22.984], [4.595, 8.134, 17.501], [2.13, 0.773, 17.086], [8.621, 4.369, 18.985], [0.629, 9.684, 17.584], [0.702, 2.66, 17.392], [1.916, 4.434, 16.899], [9.934, 9.69, 19.296], [8.598, 0.92, 18.91], [3.518, 4.381, 21.02], [3.568, 6.133, 22.974], [3.565, 2.636, 22.982], [10.185, 6.127, 21.507], [11.013, 2.416, 15.134], [7.594, 6.163, 15.722], [2.133, 6.031, 18.903], [10.181, 9.63, 21.511], [7.516, 0.873, 22.611], [2.097, 9.578, 18.992], [6.374, 6.126, 23.03], [4.935, 6.13, 21.502], [9.96, 6.128, 19.349], [0.797, 4.378, 21.222], [7.12, 0.749, 17.491], [4.592, 9.668, 19.494], [2.272, 4.38, 22.608], [4.93, 9.63, 21.509], [6.37, 9.626, 23.037], [3.518, 0.887, 21.027], [5.44, 9.313, 14.916], [7.856, 0.964, 14.582], [1.465, 2.68, 11.048], [2.692, 1.241, 14.408], [3.375, 4.957, 15.273], [10.342, 5.972, 15.512], [7.755, 9.505, 13.842], [4.63, 6.679, 15.308], [3.022, 8.931, 15.043], [4.62, 6.103, 19.323], [2.813, 5.9, 12.049], [9.914, 7.912, 17.446], [7.194, 8.183, 17.38], [6.001, 6.389, 17.112], [0.814, 0.812, 12.796], [5.238, 8.41, 11.413], [1.056, 7.943, 14.952], [10.505, 4.233, 13.846], [0.623, 10.148, 15.276], [7.09, 3.184, 15.933]]}, "notes_on_the_results": {"known_limit": "Where our DFT code holds a lanthanide's 4f shell in the core, it uses pslibrary's PAW files with an added f projector. That projector was set by agreement with VASP, so a repeat in VASP isn't wholly independent. "}, "run_times": ["melt and quench of 2 cells with the learned potential PET-MAD, 64 runs (164 atoms): 2,231 to 6,120 s each on 4 vCPUs (AMD EPYC, Intel Xeon).", "r²SCAN relaxation in our DFT code, 128 runs (164 atoms): 119 to 1,340 s each on 16 vCPUs (AMD EPYC, Intel Xeon).", "HSE06 single point in our DFT code, 4 runs (164 atoms): 562 to 1,025 s each on 16 vCPUs (AMD EPYC, Intel Xeon)."]}